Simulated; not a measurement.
{"formula": "Zn4B6O12Te", "space_group": "I-43m", "property": "Seebeck coefficient against doping and temperature", "of": {"carriers": "electrons"}, "method": {"name": "Boltzmann equation at a constant relaxation time, on HSE06's bands with spin–orbit coupling, as our own script fitted them to its levels and r²SCAN's", "program": "The DFT code and BoltzTraP2 26.3.1", "known_error": "In our only tests with gaps over 1 eV in r²SCAN, on three oxides and TiCoSb, whose gaps reach 2.2 eV, it fell short of all 14 measured coefficients, typically by a third."}, "notes": ["BoltzTraP2 interpolated the bands from 48 k-points that symmetry leaves distinct, and misses further points near the edges by about 1 meV.", "Each mass is that of one parabolic band with as many electrons and the same conductivity or Seebeck coefficient.", "While one sign of carrier conducts, the coefficient depends on how the relaxation time changes with energy, and not on its length. The second set of values has scattering in proportion to the density of states, which in doped crystals missed measurements by more, nearly always falling short, and sometimes had the wrong sign.", "The highest power factor is sought among the dopings of 10¹⁷ to 10²¹ per cm³ that give the coefficient the carriers' own sign, and leave the Fermi level within 0.5 eV of the gap.", "Doping only moves the Fermi level in the static crystal's bands, which is crude at 10²¹ per cm³. Phonon drag and polarons are left out, and whether the crystal can be so doped or so heated isn't calculated.", "The remaining notes are on the crystal's structure and ground state.", "The gap in r²SCAN is typically 20 to 30% too narrow, by our tests.", "With spin–orbit coupling a gap in r²SCAN is usually too narrow, so it needn't be nearer the real one than the gap without."], "caution": "Some of these results are doubtful; see the notes after them.", "values": {"net_doping_per_cm3": [1e+18, 1e+19, 1e+20, 1e+21], "seebeck_coefficient_microvolt_per_K": {"300 K": [-387, -198, -61, null], "600 K": [-478, -283, -114, null], "900 K": [-532, -335, -154, null]}, "seebeck_coefficient_with_scattering_by_density_of_states_microvolt_per_K": {"300 K": [-336, -155, -36, null], "600 K": [-427, -234, -74, null], "900 K": [-478, -282, -105, null]}, "conductivity_over_relaxation_time_1e18_per_ohm_m_s": {"300 K": [0.062, 0.62, 5.8, null], "600 K": [0.06, 0.59, 5.6, null], "900 K": [0.057, 0.56, 5.3, null]}, "fermi_level_above_the_conduction_band_bottom_eV": {"300 K": [-0.05, 0.02, 0.17, null], "600 K": [-0.16, -0.03, 0.15, null], "900 K": [-0.29, -0.1, 0.13, null]}, "conductivity_mass_in_electron_masses": {"300 K": [0.45, 0.46, 0.49, null], "600 K": [0.47, 0.48, 0.51, null], "900 K": [0.5, 0.5, 0.53, null]}, "seebeck_mass_in_electron_masses": {"300 K": [0.44, 0.44, 0.45, null], "600 K": [0.44, 0.45, 0.45, null], "900 K": [0.45, 0.45, 0.45, null]}, "highest_power_factor_over_relaxation_time_1e10_W_per_m_K2_s": {"300 K": 2.7, "600 K": 7.3, "900 K": 13}, "doping_at_that_power_factor_per_cm3": {"300 K": 3e+19, "600 K": 7e+19, "900 K": 1e+20}, "seebeck_coefficient_at_that_power_factor_microvolt_per_K": {"300 K": -131, "600 K": -138, "900 K": -143}, "gap_of_these_bands_eV": 5.9}, "structure": {"cell": {"a": 7.751}, "sites": [["Zn", "8c", 0.1872, 0.1872, 0.1872], ["B", "12d", 0.25, 0.5, 0], ["O", "24g", 0.145, 0.145, 0.4334], ["Te", "2a", 0, 0, 0]], "relaxed_in": "r²SCAN", "starting_structure": "a guess, made by putting other elements into another crystal's structure, and relaxing or resizing it with learned potentials"}, "ground_state": {"method": "r²SCAN", "program": "dft", "energy_above_hull_meV_per_atom": 1, "magnetic_order": "none"}, "notes_on_the_results": {"notes": ["The bands are r²SCAN's, corrected by a fit to HSE06's own levels at 34 k-points. Near the edges the fit misses a point that is left out of it by about 1 meV, on average.", "The bands have a gap of 5.90 eV, against a gap of 5.00 eV in r²SCAN with spin–orbit coupling.", "Within 0.3 eV of their bottom, the conduction bands have minima at Γ (one valley).", "A null Seebeck coefficient at one doping is where the Fermi level would lie over 0.5 eV beyond the gap, which wasn't calculated."]}, "run_times": {"this_property": ["r²SCAN+SOC single point with band energies, 4 runs (23 atoms, 4×4×4 k-mesh): from 8 s (bands at 8 k-points) to 36 s (bands at 52 k-points) on 16 vCPUs (AMD EPYC), summing to 73 s.", "Gaussian-process model of a hybrid's correction to the bands, 3 runs: 1 to 2 s each on 4 vCPUs (AMD EPYC), summing to 4 s.", "HSE06+SOC single point with band energies, 3 runs (23 atoms, 3×3×3 k-mesh, light settings): from 87 s (bands at 9 k-points) to 2.1 min (bands at 12 k-points) on 32 vCPUs (AMD EPYC), summing to 5.3 min.", "BoltzTraP2, band interpolation and Boltzmann transport (23 atoms, 16 bands, 48 irreducible k-points): 7 s on 4 vCPUs (AMD EPYC).", "BoltzTraP2, band interpolation and search for valleys (23 atoms, 16 bands, 48 irreducible k-points): 2 s on 4 vCPUs (AMD EPYC).", "Together these used 3.2 vCPU-hours."]}}